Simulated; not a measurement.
{"formula": "CaPdTeO6", "space_group": "P-31c", "property": "spin–orbit splittings at the band edges", "method": {"name": "r²SCAN with spin–orbit coupling", "program": "dft", "known_error": "In our tests on 11 semiconductors with no atom heavier than tellurium, r²SCAN's split-off energies were typically 5% under the measured ones (in Carrier and Wei, arXiv:cond-mat/0403409), while its gaps are usually too narrow, and its spin splittings have had only one test against measurement (Sakano et al., arXiv:1205.3005)."}, "notes": ["The bands, and so the gap, were made self-consistent with spin–orbit coupling, with no atom moved.", "The crystal has an inversion, which with time reversal keeps every level twofold, so no band's spins are split.", "Coordinates of k are in the reciprocal axes of the conventional cell.", "The remaining notes are on the crystal's structure and ground state.", "In our tests on compounds of Rh, Ir, Pd, Pt or Au with oxygen or a halogen, the gap in r²SCAN was typically 30 to 50% narrower than HSE06's, which may itself be too wide."], "values": {"r²SCAN_gap_without_the_coupling_eV": 2.24, "r²SCAN_gap_with_the_coupling_eV": 2.23, "valence_top_at": "near k = (0.6, −0.28, 0.39)", "conduction_bottom_at": "near k = (0.64, −0.28, 0.14)", "valence_spin_splitting_meV": 0, "valence_spin_splitting_coefficient_α_eV_Å": 0, "conduction_spin_splitting_meV": 0, "conduction_spin_splitting_coefficient_α_eV_Å": 0}, "structure": {"cell": {"a": 5.162, "c": 10.092}, "sites": [["Ca", "2b", 0, 0, 0], ["Pd", "2c", "1/3", "2/3", 0.25], ["Te", "2d", "2/3", "1/3", 0.25], ["O", "12i", 0.0092, 0.3695, 0.6432]], "relaxed_in": "r²SCAN", "starting_structure": "a calculated one from the Alexandria database"}, "ground_state": {"method": "r²SCAN", "program": "dft", "energy_above_hull_meV_per_atom": 0, "magnetic_order": "none"}, "notes_on_the_results": {"notes": ["Without the coupling, neither edge is a threefold level that lies clear of the other bands, so no split-off energy is given."]}, "run_times": {"this_property": ["r²SCAN+SOC single point with band energies (18 atoms, 48 k-points, with a search for the band edges over many further k-points): 18 s on 16 vCPUs (AMD EPYC)."]}}